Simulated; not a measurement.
{"formula": "Y2V2Co15", "space_group": "R-3m", "property": "magnetic moments under pressure", "method": {"name": "r²SCAN, from cells of slightly less and more volume with the shape and atoms relaxed, at 0 K", "program": "dft", "known_error": "In our tests of r²SCAN on three strongly magnetic metals, the net moment's fall with pressure was within 12% of the measured one in two of them, but three times too small in YFe₂, and in 29 crystals whose d ln m/d ln V was 1 or more, another meta-GGA found no magnetic order in half, and typically differed by a factor of two in the rest."}, "notes": ["The remaining notes are on the crystal's structure and ground state.", "r²SCAN puts the magnetic metals Cr, Fe and Co too low in energy beside many of their compounds, so one that has been made can seem unstable, most of all where that element is among its competing phases.", "r²SCAN can give a metal moments that are too large, or that the real one lacks, and can choose the wrong order."], "structure": {"cell": {"a": 8.315, "c": 12.138}, "sites": [["Y", "6c", 0, 0, 0.347], ["V", "6c", 0, 0, 0.0928], ["Co", "9d", 0.5, 0, 0.5], ["Co", "18f", 0.2918, 0, 0], ["Co", "18h", 0.1671, 0.8329, 0.1794]], "relaxed_in": "r²SCAN", "starting_structure": "a calculated one from the Alexandria database"}, "values": {"log_moment_slope_with_log_volume": 0.76, "hydrostatic_bulk_modulus_GPa": 162}, "ground_state": {"method": "r²SCAN", "program": "dft", "energy_above_hull_meV_per_atom": 21, "magnetic_order": "ferrimagnetic"}, "notes_on_the_results": {"notes": ["With 2% less and more volume (steps of 0.02 in ln V), and the shape and atoms relaxed, in the same magnetic order, the pressure changes by +3.41 and −3.08 GPa, which is a bulk modulus of 162 GPa. Each 1% of volume changes a by 0.34% and c by 0.32%.", "The integral of the spin density's size, which is 1.65 μB per atom, changes by −1.54% when squeezed and by +1.51% when stretched, so d ln m/d ln V is 0.76. The net moment changes by −0.220 and +0.221 μB per formula unit."]}, "run_times": {"this_property": ["r²SCAN relaxation in a fixed cell, 5 runs (19 atoms, 400 k-points, spin-polarised): from 29 s (3 steps) to 72 s (4 steps) on 16 vCPUs, summing to 3.7 min."]}}